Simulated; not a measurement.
{"material": "amorphous Hf₁O₁.₂₂N₀.₅₂ on 4H-SiC", "family": "amorphous insulators on GaN and silicon carbide", "design": {"channel": "4H-SiC", "host": "Hf", "guest": "Hf", "share": 0.2, "nitrogen": 0.3}, "what": "one periodic stack of amorphous Hf₁O₁.₂₂N₀.₅₂ and 4H-SiC(0001), with two interfaces", "formula": "Hf36C120H24N22O51Si120", "method": "Quenched from the melt with the learned potential PET-MAD, and partly relaxed in r²SCAN with the channel's inner planes held. The barriers use this stack's line-up, HSE06 edges for the channel, and dielectric-dependent PBE0 edges for the vibrating glass. The channel is two mirrored halves, whose backs are capped with hydrogen and face each other across a gap.", "check_against_measurements": {"summary": "Barriers for holes were compared with 18 photoemission values from three groups, mostly of simple oxides on GaN. A change of insulator within one group's values was 0.63 eV off, against 1.03 eV for predicting no change, but among the metal oxides alone it was hardly better than predicting no change. Barriers for electrons failed the same check (1.6 eV off, no better than no change), and oxynitrides, the interface's own dipole and the other properties are unchecked.", "properties": {"barrier for holes": {"bar": "missed, with an error in a change of 0.63 eV, where 0.5 was allowed and predicting no change gives 1.03", "least_change_taken_as_resolved": "0.65 eV"}}, "failed": {"barrier for electrons": "an error in a change of 1.63 eV, against a bar of 0.50 and 1.60 for predicting no change"}}, "known_limit": "Against 12 measured cases on GaN and SiC, ten of this method's conduction edges were within about 0.8 eV, as often high as low. MgO's was about 3 eV too low, and that of an oxide of Al and Ti 1.5 eV too high. So a change in the barrier for electrons between insulators was no better than predicting none.", "caveats": ["By our own rule, a cell is partly crystallised if its cations' strongest Bragg peak is over half a perfect crystal's. Glassy ones have 0.15 to 0.4 of it, and some lie between.", "The hybrid's gaps of these glasses can miss those of real films by about 2 eV either way. Silica's is 9.9 eV against a measured 8.9 (Afanas'ev and Stesmans, 2000), and MgO's barriers on GaN are 2.3 eV for holes and 0.1 for electrons, against a measured 1.2 and 2.8 (Supardan and colleagues, 2019)."], "against_photoemission": "This very pair wasn't compared. In the check's HfO₂ on 4H-SiC, the insulator's conduction edge over the channel's valence edge is 0.23 eV above one group's measured value, and the barrier for holes is 0.57 eV above one group's measured value. Nitrogen moves the valence edge, and this design may miss by another amount.", "quench_ps": 13.8, "partly_crystallised": false, "strongest_bragg_peak_of_the_cations": 0.367, "barriers_ev": {"electrons": 0.12, "holes": 1.053}, "r2scan_gap_at_one_k_point_ev": 2.565, "largest_force_left_ev_angstrom": 0.036, "structure_from_learned_potential": {"lattice_angstrom": [[9.228, 5.328, 0.0], [-9.228, 5.328, 0.0], [0.0, 0.0, 43.778]], "sites_fractional": [["Si", 0.003, 0.5089, 0.6253], ["Si", 0.1714, 0.8418, 0.6244], ["Si", 0.9989, 0.0043, 0.6256], ["Si", 0.1667, 0.3374, 0.6252], ["Si", 0.3348, 0.6707, 0.6261], ["Si", 0.3331, 0.1711, 0.6263], ["Si", 0.4994, 0.5039, 0.6268], ["Si", 0.6656, 0.8391, 0.6268], ["Si", 0.5015, 0.005, 0.6256], ["Si", 0.669, 0.3394, 0.6276], ["Si", 0.8349, 0.6734, 0.6261], ["Si", 0.8347, 0.173, 0.6261], ["C", 0.1692, 0.6719, 0.6115], ["C", 0.3361, 0.0066, 0.611], ["C", 0.1661, 0.1697, 0.6115], ["C", 0.3349, 0.5037, 0.6117], ["C", 0.5006, 0.8374, 0.6118], ["C", 0.5022, 0.339, 0.6124], ["C", 0.6667, 0.6713, 0.6129], ["C", 0.8318, 0.0045, 0.6119], ["C", 0.6685, 0.1729, 0.6119], ["C", 0.8342, 0.5057, 0.6122], ["C", 0.0007, 0.8375, 0.6115], ["C", 0.0009, 0.3399, 0.6118], ["Si", 0.1671, 0.6672, 0.5683], ["Si", 0.3339, 0.0014, 0.5683], ["Si", 0.1666, 0.167, 0.5685], ["Si", 0.3339, 0.5005, 0.5685], ["Si", 0.5002, 0.834, 0.5686], ["Si", 0.5006, 0.3344, 0.5689], ["Si", 0.6664, 0.6672, 0.5689], ["Si", 0.8326, 0.0007, 0.5686], ["Si", 0.6668, 0.1679, 0.5687], ["Si", 0.8331, 0.5006, 0.5686], ["Si", 0.9998, 0.8339, 0.5684], ["Si", 0.9999, 0.3344, 0.5684], ["C", 0.1667, 0.5, 0.5542], ["C", 0.3333, 0.8333, 0.5542], ["C", 0.1667, 1.0, 0.5542], ["C", 0.3333, 0.3333, 0.5542], ["C", 0.5, 0.6667, 0.5542], ["C", 0.5, 0.1667, 0.5542], ["C", 0.6667, 0.5, 0.5542], ["C", 0.8333, 0.8333, 0.5542], ["C", 0.6667, 1.0, 0.5542], ["C", 0.8333, 0.3333, 0.5542], ["C", 0.0, 0.6667, 0.5542], ["C", 0.0, 0.1667, 0.5542], ["Si", 0.1667, 0.5, 0.511], ["Si", 0.3333, 0.8333, 0.511], ["Si", 0.1667, 1.0, 0.511], ["Si", 0.3333, 0.3333, 0.511], ["Si", 0.5, 0.6667, 0.511], ["Si", 0.5, 0.1667, 0.511], ["Si", 0.6667, 0.5, 0.511], ["Si", 0.8333, 0.8333, 0.511], ["Si", 0.6667, 1.0, 0.511], ["Si", 0.8333, 0.3333, 0.511], ["Si", 0.0, 0.6667, 0.511], ["Si", 0.0, 0.1667, 0.511], ["C", 0.1667, 0.6667, 0.4965], ["C", 0.3333, 0.0, 0.4965], ["C", 0.1667, 0.1667, 0.4965], ["C", 0.3333, 0.5, 0.4965], ["C", 0.5, 0.8333, 0.4965], ["C", 0.5, 0.3333, 0.4965], ["C", 0.6667, 0.6667, 0.4965], ["C", 0.8333, 0.0, 0.4965], ["C", 0.6667, 0.1667, 0.4965], ["C", 0.8333, 0.5, 0.4965], ["C", 0.0, 0.8333, 0.4965], ["C", 0.0, 0.3333, 0.4965], ["Si", 0.1667, 0.6667, 0.4534], ["Si", 0.3333, 0.0, 0.4534], ["Si", 0.1667, 0.1667, 0.4534], ["Si", 0.3333, 0.5, 0.4534], ["Si", 0.5, 0.8333, 0.4534], ["Si", 0.5, 0.3333, 0.4534], ["Si", 0.6667, 0.6667, 0.4534], ["Si", 0.8333, 0.0, 0.4534], ["Si", 0.6667, 0.1667, 0.4534], ["Si", 0.8333, 0.5, 0.4534], ["Si", 0.0, 0.8333, 0.4534], ["Si", 0.0, 0.3333, 0.4534], ["C", 1.0, 0.5, 0.4392], ["C", 0.1667, 0.8333, 0.4392], ["C", 0.0, 0.0, 0.4392], ["C", 0.1667, 0.3333, 0.4392], ["C", 0.3333, 0.6667, 0.4392], ["C", 0.3333, 0.1667, 0.4392], ["C", 0.5, 0.5, 0.4392], ["C", 0.6667, 0.8333, 0.4392], ["C", 0.5, 1.0, 0.4392], ["C", 0.6667, 0.3333, 0.4392], ["C", 0.8333, 0.6667, 0.4392], ["C", 0.8333, 0.1667, 0.4392], ["Si", 1.0, 0.5, 0.3959], ["Si", 0.1667, 0.8333, 0.3959], ["Si", 0.0, 0.0, 0.3959], ["Si", 0.1667, 0.3333, 0.3959], ["Si", 0.3333, 0.6667, 0.3959], ["Si", 0.3333, 0.1667, 0.3959], ["Si", 0.5, 0.5, 0.3959], ["Si", 0.6667, 0.8333, 0.3959], ["Si", 0.5, 1.0, 0.3959], ["Si", 0.6667, 0.3333, 0.3959], ["Si", 0.8333, 0.6667, 0.3959], ["Si", 0.8333, 0.1667, 0.3959], ["C", 0.1667, 0.6667, 0.3815], ["C", 0.3333, 0.0, 0.3815], ["C", 0.1667, 0.1667, 0.3815], ["C", 0.3333, 0.5, 0.3815], ["C", 0.5, 0.8333, 0.3815], ["C", 0.5, 0.3333, 0.3815], ["C", 0.6667, 0.6667, 0.3815], ["C", 0.8333, 0.0, 0.3815], ["C", 0.6667, 0.1667, 0.3815], ["C", 0.8333, 0.5, 0.3815], ["C", 0.0, 0.8333, 0.3815], ["C", 0.0, 0.3333, 0.3815], ["H", 0.1667, 0.6667, 0.3571], ["H", 0.3333, 0.0, 0.3571], ["H", 0.1667, 0.1667, 0.3571], ["H", 0.3333, 0.5, 0.3571], ["H", 0.5, 0.8333, 0.3571], ["H", 0.5, 0.3333, 0.3571], ["H", 0.6667, 0.6667, 0.3571], ["H", 0.8333, 0.0, 0.3571], ["H", 0.6667, 0.1667, 0.3571], ["H", 0.8333, 0.5, 0.3571], ["H", 0.0, 0.8333, 0.3571], ["H", 0.0, 0.3333, 0.3571], ["Si", 0.9995, 0.498, 0.0005], ["Si", 0.1673, 0.8332, 0.0006], ["Si", 0.9969, 0.9968, 0.0006], ["Si", 0.164, 0.3296, 0.0], ["Si", 0.3311, 0.666, 0.9992], ["Si", 0.3342, 0.1644, 0.9988], ["Si", 0.4979, 0.5, 0.999], ["Si", 0.6626, 0.8304, 0.9988], ["Si", 0.4988, 0.9994, 0.9984], ["Si", 0.6654, 0.3325, 0.0009], ["Si", 0.8324, 0.6637, 0.9998], ["Si", 0.8327, 0.1634, 0.0], ["C", 0.1659, 0.6657, 0.0145], ["C", 0.3338, 0.0003, 0.0139], ["C", 0.1666, 0.1638, 0.0134], ["C", 0.3307, 0.498, 0.0135], ["C", 0.4981, 0.8332, 0.0135], ["C", 0.4981, 0.3325, 0.0136], ["C", 0.6651, 0.6647, 0.0139], ["C", 0.8306, 0.9965, 0.0143], ["C", 0.6656, 0.1654, 0.0137], ["C", 0.8318, 0.498, 0.0147], ["C", 0.9987, 0.8316, 0.0142], ["C", 0.9997, 0.3309, 0.0145], ["Si", 0.1669, 0.6666, 0.0575], ["Si", 0.3337, 0.0003, 0.0573], ["Si", 0.1668, 0.1661, 0.0573], ["Si", 0.3329, 0.4999, 0.0572], ["Si", 0.4997, 0.8335, 0.057], ["Si", 0.4997, 0.3333, 0.0573], ["Si", 0.6663, 0.6663, 0.0572], ["Si", 0.8326, 0.9991, 0.0574], ["Si", 0.6663, 0.1662, 0.0573], ["Si", 0.8329, 0.4996, 0.0577], ["Si", 0.9994, 0.8329, 0.0575], ["Si", 0.0002, 0.333, 0.0576], ["C", 0.1667, 0.5, 0.0718], ["C", 0.3333, 0.8333, 0.0718], ["C", 0.1667, 1.0, 0.0718], ["C", 0.3333, 0.3333, 0.0718], ["C", 0.5, 0.6667, 0.0718], ["C", 0.5, 0.1667, 0.0718], ["C", 0.6667, 0.5, 0.0718], ["C", 0.8333, 0.8333, 0.0718], ["C", 0.6667, 1.0, 0.0718], ["C", 0.8333, 0.3333, 0.0718], ["C", 0.0, 0.6667, 0.0718], ["C", 0.0, 0.1667, 0.0718], ["Si", 0.1667, 0.5, 0.115], ["Si", 0.3333, 0.8333, 0.115], ["Si", 0.1667, 1.0, 0.115], ["Si", 0.3333, 0.3333, 0.115], ["Si", 0.5, 0.6667, 0.115], ["Si", 0.5, 0.1667, 0.115], ["Si", 0.6667, 0.5, 0.115], ["Si", 0.8333, 0.8333, 0.115], ["Si", 0.6667, 1.0, 0.115], ["Si", 0.8333, 0.3333, 0.115], ["Si", 0.0, 0.6667, 0.115], ["Si", 0.0, 0.1667, 0.115], ["C", 0.1667, 0.6667, 0.1294], ["C", 0.3333, 0.0, 0.1294], ["C", 0.1667, 0.1667, 0.1294], ["C", 0.3333, 0.5, 0.1294], ["C", 0.5, 0.8333, 0.1294], ["C", 0.5, 0.3333, 0.1294], ["C", 0.6667, 0.6667, 0.1294], ["C", 0.8333, 0.0, 0.1294], ["C", 0.6667, 0.1667, 0.1294], ["C", 0.8333, 0.5, 0.1294], ["C", 0.0, 0.8333, 0.1294], ["C", 0.0, 0.3333, 0.1294], ["Si", 0.1667, 0.6667, 0.1726], ["Si", 0.3333, 0.0, 0.1726], ["Si", 0.1667, 0.1667, 0.1726], ["Si", 0.3333, 0.5, 0.1726], ["Si", 0.5, 0.8333, 0.1726], ["Si", 0.5, 0.3333, 0.1726], ["Si", 0.6667, 0.6667, 0.1726], ["Si", 0.8333, 0.0, 0.1726], ["Si", 0.6667, 0.1667, 0.1726], ["Si", 0.8333, 0.5, 0.1726], ["Si", 0.0, 0.8333, 0.1726], ["Si", 0.0, 0.3333, 0.1726], ["C", 1.0, 0.5, 0.1868], ["C", 0.1667, 0.8333, 0.1868], ["C", 0.0, 0.0, 0.1868], ["C", 0.1667, 0.3333, 0.1868], ["C", 0.3333, 0.6667, 0.1868], ["C", 0.3333, 0.1667, 0.1868], ["C", 0.5, 0.5, 0.1868], ["C", 0.6667, 0.8333, 0.1868], ["C", 0.5, 1.0, 0.1868], ["C", 0.6667, 0.3333, 0.1868], ["C", 0.8333, 0.6667, 0.1868], ["C", 0.8333, 0.1667, 0.1868], ["Si", 1.0, 0.5, 0.2301], ["Si", 0.1667, 0.8333, 0.2301], ["Si", 0.0, 0.0, 0.2301], ["Si", 0.1667, 0.3333, 0.2301], ["Si", 0.3333, 0.6667, 0.2301], ["Si", 0.3333, 0.1667, 0.2301], ["Si", 0.5, 0.5, 0.2301], ["Si", 0.6667, 0.8333, 0.2301], ["Si", 0.5, 1.0, 0.2301], ["Si", 0.6667, 0.3333, 0.2301], ["Si", 0.8333, 0.6667, 0.2301], ["Si", 0.8333, 0.1667, 0.2301], ["C", 0.1667, 0.6667, 0.2445], ["C", 0.3333, 0.0, 0.2445], ["C", 0.1667, 0.1667, 0.2445], ["C", 0.3333, 0.5, 0.2445], ["C", 0.5, 0.8333, 0.2445], ["C", 0.5, 0.3333, 0.2445], ["C", 0.6667, 0.6667, 0.2445], ["C", 0.8333, 0.0, 0.2445], ["C", 0.6667, 0.1667, 0.2445], ["C", 0.8333, 0.5, 0.2445], ["C", 0.0, 0.8333, 0.2445], ["C", 0.0, 0.3333, 0.2445], ["H", 0.1667, 0.6667, 0.2689], ["H", 0.3333, 0.0, 0.2689], ["H", 0.1667, 0.1667, 0.2689], ["H", 0.3333, 0.5, 0.2689], ["H", 0.5, 0.8333, 0.2689], ["H", 0.5, 0.3333, 0.2689], ["H", 0.6667, 0.6667, 0.2689], ["H", 0.8333, 0.0, 0.2689], ["H", 0.6667, 0.1667, 0.2689], ["H", 0.8333, 0.5, 0.2689], ["H", 0.0, 0.8333, 0.2689], ["H", 0.0, 0.3333, 0.2689], ["O", 0.4044, 0.7617, 0.7305], ["O", 0.3346, 0.6664, 0.9618], ["O", 0.845, 0.011, 0.7334], ["Hf", 0.6621, 0.5153, 0.697], ["O", 0.0132, 0.4295, 0.7804], ["O", 0.838, 0.6784, 0.6647], ["N", 0.5113, 0.3429, 0.7227], ["O", 0.1681, 0.8339, 0.9633], ["O", 0.4288, 0.0514, 0.7284], ["O", 0.6598, 0.2067, 0.9063], ["Hf", 0.7261, 0.3318, 0.8672], ["Hf", 0.0344, 0.708, 0.6903], ["O", 0.0146, 0.3709, 0.7236], ["O", 0.341, 0.6703, 0.6631], ["Hf", 0.4174, 0.6883, 0.8095], ["O", 0.1598, 0.6435, 0.9026], ["Hf", 0.0315, 0.8676, 0.8168], ["Hf", 0.8605, 0.343, 0.691], ["O", 0.5048, 0.0139, 0.6627], ["N", 0.8831, 0.8369, 0.8508], ["O", 0.547, 0.3496, 0.7856], ["N", 0.2505, 0.6954, 0.7858], ["Hf", 0.6082, 0.0368, 0.8149], ["O", 0.1607, 0.3097, 0.9614], ["Hf", 0.2851, 0.3081, 0.6925], ["Hf", 0.1501, 0.4593, 0.8807], ["N", 0.3403, 0.4855, 0.9009], ["O", 0.932, 0.4619, 0.8533], ["N", 0.6668, 0.6673, 0.9051], ["Hf", 0.0434, 0.6731, 0.9365], ["N", 0.9927, 0.4968, 0.9618], ["O", 0.4374, 0.0602, 0.7875], ["Hf", 0.6864, 0.8076, 0.7608], ["N", 0.3194, 0.9872, 0.8942], ["O", 0.3447, 0.1696, 0.9602], ["Hf", 0.0774, 0.5833, 0.8182], ["O", 0.3812, 0.365, 0.835], ["N", 0.6845, 0.4883, 0.8585], ["Hf", 0.3173, 0.8713, 0.7575], ["O", 0.9378, 0.6441, 0.7984], ["Hf", 0.3256, 0.334, 0.9324], ["O", 0.742, 0.038, 0.8461], ["Hf", 0.9675, 0.7096, 0.7553], ["O", 0.8419, 0.5038, 0.9089], ["Hf", 0.3134, 0.8032, 0.873], ["O", 0.854, 0.9849, 0.9051], ["Hf", 0.193, 0.5446, 0.7485], ["O", 0.5604, 0.691, 0.8448], ["O", 0.7266, 0.2095, 0.7843], ["Hf", 0.4895, 0.1593, 0.6878], ["O", 0.4903, 0.3243, 0.9094], ["N", 0.2485, 0.6009, 0.8452], ["Hf", 0.6624, 0.5023, 0.9337], ["O", 0.4954, 0.8165, 0.8956], ["N", 0.6765, 0.3459, 0.668], ["Hf", 0.8351, 0.3259, 0.938], ["O", 0.1452, 0.1568, 0.7187], ["O", 0.1742, 0.8429, 0.6616], ["O", 0.8424, 0.1893, 0.6637], ["N", 0.1427, 0.9051, 0.7703], ["N", 0.3349, 0.4843, 0.7233], ["Hf", 0.4608, 0.1149, 0.9275], ["Hf", 0.4043, 0.1961, 0.8172], ["Hf", 0.1665, 0.2695, 0.8161], ["O", 0.546, 0.6183, 0.7805], ["O", 0.9884, 0.9955, 0.962], ["O", 0.9945, 0.8073, 0.9065], ["O", 0.2734, 0.4566, 0.787], ["O", 0.8461, 0.5415, 0.7173], ["O", 0.8803, 0.8458, 0.7766], ["O", 0.0007, 0.5235, 0.6641], ["Hf", 0.8928, 0.2369, 0.7586], ["O", 0.1688, 0.3398, 0.6623], ["Hf", 0.5114, 0.5122, 0.868], ["O", 0.4938, 0.0102, 0.961], ["Hf", 0.8911, 0.6609, 0.8701], ["N", 0.4918, 0.4953, 0.9591], ["O", 0.9762, 0.3124, 0.9083], ["Hf", 0.822, 0.8242, 0.9366], ["N", 0.8425, 0.1674, 0.9611], ["Hf", 0.4814, 0.6877, 0.9313], ["O", 0.9816, 0.9968, 0.6625], ["N", 0.8366, 0.6604, 0.96], ["Hf", 0.1414, 0.9926, 0.8805], ["Hf", 0.8378, 0.8968, 0.6951], ["O", 0.9774, 0.8422, 0.7167], ["O", 0.1607, 0.1559, 0.9076], ["Hf", 0.5713, 0.2195, 0.7557], ["Hf", 0.719, 0.8693, 0.8689], ["O", 0.4984, 0.5072, 0.6658], ["O", 0.6627, 0.8368, 0.6651], ["N", 0.1843, 0.0771, 0.8336], ["N", 0.3394, 0.1801, 0.6653], ["O", 0.0767, 0.2931, 0.8514], ["O", 0.7277, 0.2272, 0.7258], ["N", 0.104, 0.7715, 0.8478], ["N", 0.6644, 0.7043, 0.7172], ["N", 0.5762, 0.8834, 0.7839], ["Hf", 0.0702, 0.0433, 0.7552], ["Hf", 0.4224, 0.4212, 0.7611], ["O", 0.4349, 0.8739, 0.8352], ["O", 0.0023, 0.1576, 0.7834], ["O", 0.6634, 0.3341, 0.9618], ["O", 0.2712, 0.2114, 0.7776], ["Hf", 0.4631, 0.6766, 0.6981], ["Hf", 0.9856, 0.154, 0.9325], ["N", 0.1305, 0.6968, 0.7301], ["O", 0.5662, 0.1882, 0.84], ["N", 0.6566, 0.819, 0.9597]]}, "structure_after_r2scan": {"lattice_angstrom": [[9.228, 5.328, 0.0], [-9.228, 5.328, 0.0], [0.0, 0.0, 43.778]], "sites_fractional": [["Si", 0.003, 0.5066, 0.6252], ["Si", 0.1716, 0.8396, 0.6245], ["Si", 0.9994, 0.0024, 0.6256], ["Si", 0.1665, 0.3352, 0.6253], ["Si", 0.3348, 0.6684, 0.6261], ["Si", 0.3335, 0.1687, 0.6263], ["Si", 0.4991, 0.5013, 0.6266], ["Si", 0.6655, 0.8366, 0.6268], ["Si", 0.5016, 0.0023, 0.6253], ["Si", 0.6688, 0.3364, 0.6275], ["Si", 0.8355, 0.6718, 0.6262], ["Si", 0.8344, 0.1704, 0.6259], ["C", 0.1692, 0.6701, 0.6115], ["C", 0.3361, 0.0042, 0.6109], ["C", 0.1663, 0.1681, 0.6116], ["C", 0.3345, 0.5017, 0.6117], ["C", 0.5006, 0.8351, 0.6118], ["C", 0.5021, 0.3368, 0.6124], ["C", 0.6669, 0.6692, 0.6129], ["C", 0.8322, 0.0024, 0.612], ["C", 0.6685, 0.1704, 0.6118], ["C", 0.8344, 0.504, 0.6123], ["C", 0.0013, 0.8361, 0.6115], ["C", 0.001, 0.3379, 0.6118], ["Si", 0.1672, 0.6669, 0.5684], ["Si", 0.3338, 0.0009, 0.5683], ["Si", 0.1667, 0.1666, 0.5686], ["Si", 0.3338, 0.5001, 0.5686], ["Si", 0.5003, 0.8336, 0.5686], ["Si", 0.5005, 0.3339, 0.569], ["Si", 0.6665, 0.6668, 0.5689], ["Si", 0.8326, 0.0003, 0.5687], ["Si", 0.6669, 0.1675, 0.5687], ["Si", 0.833, 0.5004, 0.5687], ["Si", 1.0, 0.8336, 0.5684], ["Si", 0.0, 0.3341, 0.5685], ["C", 0.1667, 0.5, 0.5542], ["C", 0.3333, 0.8333, 0.5542], ["C", 0.1667, 1.0, 0.5542], ["C", 0.3333, 0.3333, 0.5542], ["C", 0.5, 0.6667, 0.5542], ["C", 0.5, 0.1667, 0.5542], ["C", 0.6667, 0.5, 0.5542], ["C", 0.8333, 0.8333, 0.5542], ["C", 0.6667, 1.0, 0.5542], ["C", 0.8333, 0.3333, 0.5542], ["C", 0.0, 0.6667, 0.5542], ["C", 0.0, 0.1667, 0.5542], ["Si", 0.1667, 0.5, 0.511], ["Si", 0.3333, 0.8333, 0.511], ["Si", 0.1667, 1.0, 0.511], ["Si", 0.3333, 0.3333, 0.511], ["Si", 0.5, 0.6667, 0.511], ["Si", 0.5, 0.1667, 0.511], ["Si", 0.6667, 0.5, 0.511], ["Si", 0.8333, 0.8333, 0.511], ["Si", 0.6667, 1.0, 0.511], ["Si", 0.8333, 0.3333, 0.511], ["Si", 0.0, 0.6667, 0.511], ["Si", 0.0, 0.1667, 0.511], ["C", 0.1667, 0.6667, 0.4965], ["C", 0.3333, 0.0, 0.4965], ["C", 0.1667, 0.1667, 0.4965], ["C", 0.3333, 0.5, 0.4965], ["C", 0.5, 0.8333, 0.4965], ["C", 0.5, 0.3333, 0.4965], ["C", 0.6667, 0.6667, 0.4965], ["C", 0.8333, 0.0, 0.4965], ["C", 0.6667, 0.1667, 0.4965], ["C", 0.8333, 0.5, 0.4965], ["C", 0.0, 0.8333, 0.4965], ["C", 0.0, 0.3333, 0.4965], ["Si", 0.1667, 0.6667, 0.4534], ["Si", 0.3333, 0.0, 0.4534], ["Si", 0.1667, 0.1667, 0.4534], ["Si", 0.3333, 0.5, 0.4534], ["Si", 0.5, 0.8333, 0.4534], ["Si", 0.5, 0.3333, 0.4534], ["Si", 0.6667, 0.6667, 0.4534], ["Si", 0.8333, 0.0, 0.4534], ["Si", 0.6667, 0.1667, 0.4534], ["Si", 0.8333, 0.5, 0.4534], ["Si", 0.0, 0.8333, 0.4534], ["Si", 0.0, 0.3333, 0.4534], ["C", 1.0, 0.5, 0.4392], ["C", 0.1667, 0.8333, 0.4392], ["C", 0.0, 0.0, 0.4392], ["C", 0.1667, 0.3333, 0.4392], ["C", 0.3333, 0.6667, 0.4392], ["C", 0.3333, 0.1667, 0.4392], ["C", 0.5, 0.5, 0.4392], ["C", 0.6667, 0.8333, 0.4392], ["C", 0.5, 1.0, 0.4392], ["C", 0.6667, 0.3333, 0.4392], ["C", 0.8333, 0.6667, 0.4392], ["C", 0.8333, 0.1667, 0.4392], ["Si", 1.0, 0.5, 0.3959], ["Si", 0.1667, 0.8333, 0.3959], ["Si", 0.0, 0.0, 0.3959], ["Si", 0.1667, 0.3333, 0.3959], ["Si", 0.3333, 0.6667, 0.3959], ["Si", 0.3333, 0.1667, 0.3959], ["Si", 0.5, 0.5, 0.3959], ["Si", 0.6667, 0.8333, 0.3959], ["Si", 0.5, 1.0, 0.3959], ["Si", 0.6667, 0.3333, 0.3959], ["Si", 0.8333, 0.6667, 0.3959], ["Si", 0.8333, 0.1667, 0.3959], ["C", 0.1667, 0.6667, 0.3815], ["C", 0.3333, 0.0, 0.3815], ["C", 0.1667, 0.1667, 0.3815], ["C", 0.3333, 0.5, 0.3815], ["C", 0.5, 0.8333, 0.3815], ["C", 0.5, 0.3333, 0.3815], ["C", 0.6667, 0.6667, 0.3815], ["C", 0.8333, 0.0, 0.3815], ["C", 0.6667, 0.1667, 0.3815], ["C", 0.8333, 0.5, 0.3815], ["C", 0.0, 0.8333, 0.3815], ["C", 0.0, 0.3333, 0.3815], ["H", 0.1667, 0.6667, 0.3571], ["H", 0.3333, 0.0, 0.3571], ["H", 0.1667, 0.1667, 0.3571], ["H", 0.3333, 0.5, 0.3571], ["H", 0.5, 0.8333, 0.3571], ["H", 0.5, 0.3333, 0.3571], ["H", 0.6667, 0.6667, 0.3571], ["H", 0.8333, 0.0, 0.3571], ["H", 0.6667, 0.1667, 0.3571], ["H", 0.8333, 0.5, 0.3571], ["H", 0.0, 0.8333, 0.3571], ["H", 0.0, 0.3333, 0.3571], ["Si", 0.9993, 0.496, 0.0008], ["Si", 0.1668, 0.8313, 0.0009], ["Si", 0.9963, 0.9948, 0.0008], ["Si", 0.1632, 0.3275, 0.0002], ["Si", 0.3307, 0.6641, 0.9995], ["Si", 0.3336, 0.162, 0.9992], ["Si", 0.4977, 0.4975, 0.999], ["Si", 0.6622, 0.8281, 0.9989], ["Si", 0.4983, 0.9976, 0.9988], ["Si", 0.6653, 0.3305, 0.0012], ["Si", 0.8318, 0.6612, 0.9999], ["Si", 0.8327, 0.1615, 0.0002], ["C", 0.166, 0.6643, 0.0147], ["C", 0.3333, 0.9982, 0.0142], ["C", 0.1661, 0.162, 0.0136], ["C", 0.3303, 0.4961, 0.0135], ["C", 0.4979, 0.8315, 0.0136], ["C", 0.498, 0.3305, 0.0138], ["C", 0.6647, 0.6627, 0.014], ["C", 0.8302, 0.9947, 0.0145], ["C", 0.6655, 0.1635, 0.0139], ["C", 0.8316, 0.4961, 0.015], ["C", 0.9985, 0.83, 0.0143], ["C", 0.9996, 0.3292, 0.0147], ["Si", 0.1668, 0.6662, 0.0575], ["Si", 0.3335, 0.9999, 0.0574], ["Si", 0.1667, 0.1657, 0.0573], ["Si", 0.3327, 0.4994, 0.0571], ["Si", 0.4997, 0.8333, 0.057], ["Si", 0.4996, 0.333, 0.0573], ["Si", 0.6662, 0.6658, 0.0571], ["Si", 0.8323, 0.9987, 0.0574], ["Si", 0.6664, 0.1659, 0.0573], ["Si", 0.8328, 0.4994, 0.0577], ["Si", 0.9993, 0.8326, 0.0575], ["Si", 0.0002, 0.3327, 0.0576], ["C", 0.1667, 0.5, 0.0718], ["C", 0.3333, 0.8333, 0.0718], ["C", 0.1667, 1.0, 0.0718], ["C", 0.3333, 0.3333, 0.0718], ["C", 0.5, 0.6667, 0.0718], ["C", 0.5, 0.1667, 0.0718], ["C", 0.6667, 0.5, 0.0718], ["C", 0.8333, 0.8333, 0.0718], ["C", 0.6667, 1.0, 0.0718], ["C", 0.8333, 0.3333, 0.0718], ["C", 0.0, 0.6667, 0.0718], ["C", 0.0, 0.1667, 0.0718], ["Si", 0.1667, 0.5, 0.115], ["Si", 0.3333, 0.8333, 0.115], ["Si", 0.1667, 1.0, 0.115], ["Si", 0.3333, 0.3333, 0.115], ["Si", 0.5, 0.6667, 0.115], ["Si", 0.5, 0.1667, 0.115], ["Si", 0.6667, 0.5, 0.115], ["Si", 0.8333, 0.8333, 0.115], ["Si", 0.6667, 1.0, 0.115], ["Si", 0.8333, 0.3333, 0.115], ["Si", 0.0, 0.6667, 0.115], ["Si", 0.0, 0.1667, 0.115], ["C", 0.1667, 0.6667, 0.1294], ["C", 0.3333, 0.0, 0.1294], ["C", 0.1667, 0.1667, 0.1294], ["C", 0.3333, 0.5, 0.1294], ["C", 0.5, 0.8333, 0.1294], ["C", 0.5, 0.3333, 0.1294], ["C", 0.6667, 0.6667, 0.1294], ["C", 0.8333, 0.0, 0.1294], ["C", 0.6667, 0.1667, 0.1294], ["C", 0.8333, 0.5, 0.1294], ["C", 0.0, 0.8333, 0.1294], ["C", 0.0, 0.3333, 0.1294], ["Si", 0.1667, 0.6667, 0.1726], ["Si", 0.3333, 0.0, 0.1726], ["Si", 0.1667, 0.1667, 0.1726], ["Si", 0.3333, 0.5, 0.1726], ["Si", 0.5, 0.8333, 0.1726], ["Si", 0.5, 0.3333, 0.1726], ["Si", 0.6667, 0.6667, 0.1726], ["Si", 0.8333, 0.0, 0.1726], ["Si", 0.6667, 0.1667, 0.1726], ["Si", 0.8333, 0.5, 0.1726], ["Si", 0.0, 0.8333, 0.1726], ["Si", 0.0, 0.3333, 0.1726], ["C", 1.0, 0.5, 0.1868], ["C", 0.1667, 0.8333, 0.1868], ["C", 0.0, 0.0, 0.1868], ["C", 0.1667, 0.3333, 0.1868], ["C", 0.3333, 0.6667, 0.1868], ["C", 0.3333, 0.1667, 0.1868], ["C", 0.5, 0.5, 0.1868], ["C", 0.6667, 0.8333, 0.1868], ["C", 0.5, 1.0, 0.1868], ["C", 0.6667, 0.3333, 0.1868], ["C", 0.8333, 0.6667, 0.1868], ["C", 0.8333, 0.1667, 0.1868], ["Si", 1.0, 0.5, 0.2301], ["Si", 0.1667, 0.8333, 0.2301], ["Si", 0.0, 0.0, 0.2301], ["Si", 0.1667, 0.3333, 0.2301], ["Si", 0.3333, 0.6667, 0.2301], ["Si", 0.3333, 0.1667, 0.2301], ["Si", 0.5, 0.5, 0.2301], ["Si", 0.6667, 0.8333, 0.2301], ["Si", 0.5, 1.0, 0.2301], ["Si", 0.6667, 0.3333, 0.2301], ["Si", 0.8333, 0.6667, 0.2301], ["Si", 0.8333, 0.1667, 0.2301], ["C", 0.1667, 0.6667, 0.2445], ["C", 0.3333, 0.0, 0.2445], ["C", 0.1667, 0.1667, 0.2445], ["C", 0.3333, 0.5, 0.2445], ["C", 0.5, 0.8333, 0.2445], ["C", 0.5, 0.3333, 0.2445], ["C", 0.6667, 0.6667, 0.2445], ["C", 0.8333, 0.0, 0.2445], ["C", 0.6667, 0.1667, 0.2445], ["C", 0.8333, 0.5, 0.2445], ["C", 0.0, 0.8333, 0.2445], ["C", 0.0, 0.3333, 0.2445], ["H", 0.1667, 0.6667, 0.2689], ["H", 0.3333, 0.0, 0.2689], ["H", 0.1667, 0.1667, 0.2689], ["H", 0.3333, 0.5, 0.2689], ["H", 0.5, 0.8333, 0.2689], ["H", 0.5, 0.3333, 0.2689], ["H", 0.6667, 0.6667, 0.2689], ["H", 0.8333, 0.0, 0.2689], ["H", 0.6667, 0.1667, 0.2689], ["H", 0.8333, 0.5, 0.2689], ["H", 0.0, 0.8333, 0.2689], ["H", 0.0, 0.3333, 0.2689], ["O", 0.4034, 0.7515, 0.7299], ["O", 0.3342, 0.6636, 0.9621], ["O", 0.845, 0.0006, 0.7331], ["Hf", 0.661, 0.5063, 0.6965], ["O", 0.0144, 0.4158, 0.7803], ["O", 0.8393, 0.6774, 0.665], ["N", 0.5112, 0.3331, 0.7225], ["O", 0.1673, 0.8298, 0.9636], ["O", 0.4298, 0.0411, 0.7283], ["O", 0.6571, 0.2032, 0.9067], ["Hf", 0.7247, 0.3163, 0.8665], ["Hf", 0.0374, 0.7038, 0.6902], ["O", 0.0152, 0.3609, 0.7232], ["O", 0.3401, 0.6656, 0.6631], ["Hf", 0.4191, 0.6773, 0.8095], ["O", 0.1589, 0.6351, 0.9025], ["Hf", 0.0297, 0.855, 0.8168], ["Hf", 0.8618, 0.3381, 0.6909], ["O", 0.5051, 0.0097, 0.6624], ["N", 0.8814, 0.8213, 0.8511], ["O", 0.545, 0.336, 0.7855], ["N", 0.2528, 0.6845, 0.7855], ["Hf", 0.6086, 0.0249, 0.8151], ["O", 0.1586, 0.3051, 0.9617], ["Hf", 0.2831, 0.301, 0.692], ["Hf", 0.15, 0.4514, 0.8806], ["N", 0.3388, 0.4777, 0.9011], ["O", 0.9302, 0.4555, 0.8532], ["N", 0.6648, 0.6627, 0.9057], ["Hf", 0.0461, 0.6688, 0.9367], ["N", 0.9919, 0.4927, 0.9622], ["O", 0.4377, 0.0467, 0.7873], ["Hf", 0.6857, 0.7961, 0.7605], ["N", 0.3155, 0.9794, 0.8944], ["O", 0.3428, 0.1646, 0.9608], ["Hf", 0.0801, 0.5731, 0.8176], ["O", 0.3805, 0.3509, 0.8353], ["N", 0.6829, 0.4738, 0.8613], ["Hf", 0.3131, 0.8604, 0.7569], ["O", 0.9372, 0.6305, 0.7976], ["Hf", 0.3229, 0.3278, 0.9331], ["O", 0.7405, 0.0259, 0.8467], ["Hf", 0.9608, 0.6952, 0.755], ["O", 0.8472, 0.5009, 0.9104], ["Hf", 0.3143, 0.796, 0.8729], ["O", 0.8565, 0.9767, 0.9047], ["Hf", 0.1929, 0.5342, 0.7479], ["O", 0.5586, 0.6768, 0.8455], ["O", 0.7266, 0.1954, 0.7839], ["Hf", 0.4893, 0.1523, 0.6878], ["O", 0.4861, 0.3178, 0.9105], ["N", 0.2495, 0.592, 0.8453], ["Hf", 0.6622, 0.4957, 0.9332], ["O", 0.4897, 0.8081, 0.8963], ["N", 0.676, 0.3404, 0.6679], ["Hf", 0.8358, 0.3225, 0.9382], ["O", 0.1496, 0.1497, 0.7188], ["O", 0.1749, 0.84, 0.6618], ["O", 0.8418, 0.1852, 0.6635], ["N", 0.1394, 0.8922, 0.7702], ["N", 0.336, 0.4758, 0.7233], ["Hf", 0.4575, 0.1087, 0.9278], ["Hf", 0.3993, 0.1802, 0.8165], ["Hf", 0.1636, 0.2566, 0.8157], ["O", 0.5484, 0.6069, 0.7803], ["O", 0.9849, 0.9906, 0.9624], ["O", 0.9945, 0.7985, 0.9065], ["O", 0.2754, 0.4451, 0.7873], ["O", 0.8468, 0.5343, 0.7167], ["O", 0.8771, 0.8304, 0.7763], ["O", 0.0002, 0.519, 0.664], ["Hf", 0.8928, 0.2246, 0.758], ["O", 0.1672, 0.3345, 0.6624], ["Hf", 0.5062, 0.4965, 0.8683], ["O", 0.4936, 0.0078, 0.9613], ["Hf", 0.8943, 0.6468, 0.8705], ["N", 0.4916, 0.491, 0.9591], ["O", 0.9736, 0.305, 0.9083], ["Hf", 0.8213, 0.8185, 0.9369], ["N", 0.8437, 0.1644, 0.9613], ["Hf", 0.4802, 0.6815, 0.9318], ["O", 0.9836, 0.994, 0.6626], ["N", 0.8354, 0.6556, 0.9601], ["Hf", 0.1371, 0.9847, 0.8809], ["Hf", 0.8385, 0.8875, 0.6944], ["O", 0.9799, 0.8367, 0.7168], ["O", 0.1601, 0.1482, 0.9084], ["Hf", 0.5717, 0.2075, 0.7556], ["Hf", 0.7204, 0.8558, 0.8688], ["O", 0.4971, 0.5019, 0.6657], ["O", 0.6626, 0.8323, 0.665], ["N", 0.1802, 0.0651, 0.8336], ["N", 0.3409, 0.1746, 0.6653], ["O", 0.0764, 0.2857, 0.8507], ["O", 0.7293, 0.2212, 0.7256], ["N", 0.1035, 0.7597, 0.8471], ["N", 0.6643, 0.6941, 0.7167], ["N", 0.5788, 0.8698, 0.785], ["Hf", 0.0694, 0.0306, 0.7543], ["Hf", 0.4223, 0.4098, 0.7612], ["O", 0.4349, 0.8635, 0.8352], ["O", 0.0011, 0.1442, 0.783], ["O", 0.6651, 0.3313, 0.9623], ["O", 0.2712, 0.1987, 0.7778], ["Hf", 0.4633, 0.6685, 0.6975], ["Hf", 0.9832, 0.1474, 0.9323], ["N", 0.1292, 0.6868, 0.7303], ["O", 0.5639, 0.1765, 0.8396], ["N", 0.6568, 0.8149, 0.9598]]}, "definitions": "The barrier for holes is the channel's valence edge less the insulator's, and that for electrons is the insulator's conduction edge less the channel's. By our own rule, the glass's valence edge passes over one filled level for every 20 anions, which in oxides usually puts it 0.2 to 0.7 eV under the highest, and with nitrogen can put it further. Its conduction edge passes over up to as many empty levels that are spread over fewer than ten atoms.", "run_times": ["r²SCAN and HSE06 on the channel's crystal (8 atoms): 8 s on 16 vCPUs (Intel Xeon).", "melt, quench and vibrations of the glass with PET-MAD, 6 runs (104 atoms): 945 to 2,884 s each on 4 vCPUs (AMD EPYC, Intel Xeon).", "r²SCAN relaxation of the glass in the DFT code, 6 runs (104 atoms): 218 to 362 s each on 16 vCPUs (AMD EPYC, Intel Xeon).", "levels of the glass in the DFT code, once with HSE06 and twice with dielectric-dependent PBE0, 6 runs (104 atoms): 527 to 971 s each on 16 vCPUs (AMD EPYC, Intel Xeon).", "melt and quench of the insulator on the channel with PET-MAD, 10 runs (277 atoms): 657 to 1,620 s each on 16 vCPUs (AMD EPYC, Intel Xeon).", "r²SCAN relaxation of the stack in the DFT code, 10 runs (373 atoms): 252 to 827 s each on 16 vCPUs (AMD EPYC, Intel Xeon)."]}